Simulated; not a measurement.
{"formula": "HfZrRu2", "space_group": "P4/mmm", "property": "Mössbauer parameters", "of": {"nucleus": "99Ru"}, "method": {"name": "r²SCAN", "program": "dft", "known_error": "In our tests its isomer shifts missed 11 measured ones by 0.06 mm/s on average, of a range of 1.9."}, "notes": ["The parameters are for atoms at rest. Velocities are for the γ ray of 89.4 keV. The coupling is eQVzz, for the excited level's tabulated quadrupole moment Q of +231 mb (Stone, IAEA, INDC(NDS)-0833, 2021).", "The isomer shift is against Ru metal, from the density at the nucleus by a straight line that is fitted to the measured shifts of 11 sites. Four of those are complex ions, which we calculated in salts of our own choice. We haven't compared this nucleus's calculated couplings with measured ones.", "Spin–orbit coupling is left out, which can move the gradients at and beside Hf. In our tests it moved some heavy elements' by next to nothing, and Bi's in Bi₂Se₃ by over half.", "Where the asymmetry is near 1, the signs and Vzz's axis say little."], "structure": {"cell": {"a": 4.589, "c": 3.244}, "sites": [["Hf", "1a", 0, 0, 0], ["Zr", "1c", 0.5, 0.5, 0], ["Ru", "2e", 0, 0.5, 0.5]], "relaxed_in": "r²SCAN", "starting_structure": "a calculated one from the Alexandria database"}, "values": {"sites": {"Ru": {"isomer_shift_mm_per_s": -0.07, "quadrupole_coupling_mm_per_s": 0.07, "Vzz_1e21_V_per_m2": 0.87, "asymmetry": 0.84, "Vzz_axis": "at right angles to c"}}}, "ground_state": {"method": "r²SCAN", "program": "dft", "energy_above_hull_meV_per_atom": 2, "magnetic_order": "none"}, "notes_on_the_results": {"notes": ["By Löwdin's projections, Ru's d orbitals hold 7.42 electrons, and dxy + dx²−y² − (dxz + dyz)/2 − dz² is 0.00, with z along the axis of Vzz. These counts move charge from anions to cations, so they compare only between sites with like neighbours, and to about 0.03 electron. A positive imbalance makes Vzz more positive, but uneven p orbitals, which aren't counted, often outweigh it."]}, "run_times": {"this_property": ["r²SCAN single point with electric field gradients (4 atoms, 13,872 k-points): 17 s on 16 vCPUs (AMD EPYC).", "r²SCAN single point with electric field gradients (4 atoms, 5,508 k-points): 33 s on 4 vCPUs (AMD EPYC).", "r²SCAN single point (4 atoms, 3,000 k-points): 24 s on 4 vCPUs (AMD EPYC).", "Together these used 8.3 vCPU-minutes."]}}